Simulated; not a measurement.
{"formula": "Rb2YbMgSb2", "space_group": "P-4m2", "property": "refractive index and optical absorption", "method": {"name": "r²SCAN+rVV10 by independent particles, moved to HSE06's gap, without excitons, local fields, phonons or spin–orbit coupling", "program": "dft", "known_error": "We have no test on compounds of ytterbium, and in our tests on 54 other crystals with direct gaps over 1.2 eV, it missed the refractive index measured below the gap by 3% on average."}, "notes": ["The onsets share the error of HSE06's gap. In our tests on two compounds of divalent ytterbium, HSE06's gap without spin–orbit coupling was 0.3 and 0.85 eV narrower than the measured one.", "HSE06 puts ytterbium's filled 4f levels too high, so a gap that starts from them is too narrow, and far too narrow with the coupling.", "The remaining notes are on the crystal's structure and ground state.", "r²SCAN binds trivalent Yb too weakly, by about 0.6 eV for each Yb atom beyond its usual error, and divalent YbCl₂ by 0.4, in our tests against measurement.", "r²SCAN puts ytterbium's filled 4f states too high, so the real gap may be much wider than r²SCAN's.", "The ground state's two gaps alone don't show whether spin–orbit coupling has inverted the bands.", "With spin–orbit coupling a gap in r²SCAN+rVV10 is usually too narrow, unless the bands are inverted, so it needn't be nearer the real one than the gap without."], "caution": "Some of these results are doubtful; see the notes after them.", "structure": {"cell": {"a": 5.053, "c": 8.525}, "sites": [["Rb", "2g", 0, 0.5, 0.3593], ["Yb", "1a", 0, 0, 0], ["Mg", "1b", 0.5, 0.5, 0], ["Sb", "2g", 0, 0.5, 0.8039]], "relaxed_in": "r²SCAN+rVV10", "starting_structure": "a calculated one from the Open Quantum Materials Database"}, "values": {"refractive_index_at_long_wavelengths": 2.52, "electronic_permittivity": 6.37, "refractive_index_at_589_nm": 2.82, "refractive_index_at_589_nm_by_polarisation": {"across c": 2.87, "along c": 2.72}, "birefringence_at_long_wavelengths": 0.105, "birefringence_at_589_nm": 0.146, "abbe_number": null, "onset_of_direct_absorption_at_1_per_μm_eV": 1.75, "onset_above_band_gap_eV": 0.18, "onset_of_direct_absorption_at_10_per_μm_eV": 2.03, "direct_absorption_at_589_nm_per_μm": 11, "efficiency_of_an_ideal_solar_cell_0.5_μm_thick_by_direct_absorption_percent": 26.2}, "ground_state": {"method": "r²SCAN+rVV10", "program": "dft", "energy_above_hull_meV_per_atom": 0, "magnetic_order": "none"}, "notes_on_the_results": {"notes": ["The shift to HSE06's gap, of 1.26 eV, is probably set by d or f levels. It would then be false for the other transitions, and this spectrum far from the real one.", "Every transition is moved up by 1.26 eV, which makes the least direct gap 1.60 eV, as in HSE06. The band gap in HSE06 is 1.56 eV, and without phonons nothing is absorbed between the two.", "The transition across r²SCAN+rVV10's least direct gap, at Γ, is weak: its Kane energy 2|p|²/m is 0.03 eV, as a mean over polarisations (0.04 across c and 0.01 along c). That is summed over the 5 transitions within about 0.03 eV of the lowest. The first transition at that point whose mean Kane energy is 1 eV or more lies 1.78 eV higher.", "The polarisations' onsets lie close together: their spread, from where one reaches 1 per μm to where all do, is 0.03 eV.", "Up to 9 eV, the mean ε₂, smoothed by 0.1 eV, has peaks of 3.4 at 2.3 eV and 13 at 4.8 eV.", "Light of 589 nm lies above the direct gap, so the index there is the real part of a complex one, which we haven't tested and which can change fast with the wavelength. The mean index doesn't rise from 656 nm to 486, where it is 3.00 and 2.44, so it has no Abbe number.", "Sunlight (AM1.5G) offers 26.8 mA/cm² above the band gap of 1.56 eV, of which a film 500 nm thick on a mirror, with no reflection at its front, absorbs 22.6. With only the radiative loss of a perfect absorber with that gap, a film's efficiency would be 26.2%. That is as uncertain as the absorption near the edge.", "The shift exceeds the gap that it corrects, so the strength of the absorption near the edge is uncertain. If p, d or f levels of Sb form a band edge, spin–orbit coupling mixes them, which can brighten a weak or forbidden transition, though not one that parity forbids. r²SCAN+rVV10 misplaces the f levels of Yb, so the transitions from or to them are unreliable.", "Spin–orbit coupling, which is left out, narrows the least direct gap by 0.52 eV, and may move the onsets by as much. A solar cell's efficiency could be far from this one."]}, "run_times": {"this_property": ["HSE06 single point with band energies (6 atoms, 64 k-points, bands at 2 k-points): 75 s on 16 vCPUs (Intel Xeon).", "r²SCAN+rVV10 single point with independent-particle optics (6 atoms, 150 k-points, 75-point k-mesh for the optics, 84 bands, k·p interpolation between the k-points): 48 s on 4 vCPUs (Intel Xeon).", "r²SCAN+rVV10 single point with independent-particle optics (6 atoms, 150 k-points, 1 k-point for the optics, 14 empty bands): 43 s on 4 vCPUs (Intel Xeon).", "Together these used 26 vCPU-minutes."]}}